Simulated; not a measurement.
{"formula": "Y2Hf2N3", "space_group": "C2/m", "property": "barrier to an atom's migration", "of": {"atom": "N", "mechanism": "interstitial", "path": "the easiest"}, "method": {"name": "r²SCAN in a supercell, on paths from nudged elastic bands in the learned potential PET-OMat", "program": "The DFT code, with UPET 0.3.1 and ASE 3.30 for the paths", "known_error": ""}, "notes": ["The barrier is the least energy, above the lowest form of one isolated interstitial, at which the hops that were found join into an endless path. The energy to make the interstitial, its binding to other defects, and zero-point motion are left out.", "The potential's own figures and the hops' lengths come from structures that the learned potential PET-OMat relaxed and DFT didn't. The potential was trained on PBE.", "Within one search, any second potential only recalculates the energies, with no atom moved, and its figures aren't given here.", "The search follows a limited number of forms and hops, and can miss a lower path.", "Fixed settings of the search for hops, unless a run says otherwise: BFGS relaxes the defect's forms to 0.015 eV/Å or for 150 steps, whichever comes first. Each hop is first relaxed halfway along, in up to 5 of the roomiest ways past the atoms in between. Only hops that may bear on a barrier, and a few more, get a band, by one of those ways. Another way gets one only if its middle lies below that band's top, so a lower way can be missed. A band starts with 5 to 9 images between its ends, and has springs of 1 eV/Å² and the improved tangent. FIRE moves it to 0.3 eV/Å or for 25 steps, and then, with its top image climbing and looser limits for the others, to 0.04 eV/Å or for 80 steps. A band that passes a resting place is split there. A top image that hasn't settled is then moved on its own, by BFGS. A hop is given up if its ends relax to other places, if over 0.12 eV/Å is left on its top image, or if an atom jumps over 2.2 Å between images. In a larger cell BFGS relaxes each form and saddle to 0.01 eV/Å or for 110 steps, with a saddle kept from moving along its unstable mode, or along its band if none is found. It counts as lost there if its fastest atom's distance to one of its 4 nearest neighbours changes by over 0.3 Å. Any band still running 120 minutes into the search is stopped, and so is any relaxation at 180 minutes.", "Fixed settings of the denser bands in PET-OMat: up to 12 hops that still have no saddle, and may decide the easiest path or the barrier that was asked for, get such bands from two starts, and keep the lower. Those have 7 to 35 images between their ends, whatever number the run has set, and springs of 5 eV/Å². FIRE moves them whole for up to 250 steps, and only then do their top images climb, by BFGS. They are given up 220 minutes into the search, and in this potential the search's other two limits on time are 180 minutes longer than usual.", "Fixed settings of DFT's correction of a hop: it takes up to 10 quasi-Newton steps, which start from the potential's force constants and move no atom over 0.2 Å. They end once the next is predicted to change the energy by under 0.02 eV, or 0.06 after the last that is allowed, and that change is added. A saddle whose first forces reach 0.15 eV/Å (rms) is also tested by a step off it, if any step is left.", "The values leave out spin–orbit coupling."], "caution": "Some of these results are doubtful; see the notes after them.", "structure": {"cell": {"a": 11.476, "b": 3.37, "c": 5.707, "beta": 106.08}, "sites": [["Y", "4i", 0.3819, 0, 0.1521], ["Hf", "4i", 0.1407, 0, 0.348], ["N", "2a", 0, 0, 0], ["N", "4i", 0.2521, 0, 0.7378]], "relaxed_in": "r²SCAN", "starting_structure": "a calculated one from the Alexandria database"}, "values": {"barrier_eV": 0.54, "path_crosses_the_crystal": "along b", "hops_calculated_in_DFT": [{"between": "form A and form B", "length_Å": 1.63, "direction": "along b", "saddle_above_the_lowest_form_eV": 0.54}], "energy_above_the_lowest_form_eV": {"form A": 0.0, "form B": 0.3}, "neighbours_of_the_moving_atom": {"at_the_limiting_saddle": "2 Hf at 2.08 Å and 2 Y at 2.35 Å", "nearest_other_atom_there": "N at 2.96 Å", "nearest_Hf_there_had_they_not_moved": "2.12 Å"}, "by_the_learned_potential_alone": {"barrier_without_size_correction_eV": 0.3, "energies_along_the_limiting_hop_without_size_correction_eV": [0.0, 0.09, 0.21, 0.28, 0.3, 0.21, 0.13], "limiting_hop_bows_by_Å": 0.0}}, "ground_state": {"method": "r²SCAN", "program": "dft", "energy_above_hull_meV_per_atom": 45, "magnetic_order": "none"}, "notes_on_the_results": {"notes": ["The supercell has 56 atoms and repeats every 8.8 Å, with the crystal's lattice held. The interstitial is neutral, since the crystal is a metal. PET-MAD was tried first, but didn't reach the saddle of a hop that might decide the barrier.", "As the potential relaxes it in this supercell, without DFT, the interstitial can rest in several forms. Form A is at (0.50, 0.00, 0.50), with 2 Y at 2.26 Å and 4 Hf at 2.43 Å. Form B, which is 0.13 eV higher, is at (0.00, 0.00, 0.50), with 2 Hf at 2.07 Å and 4 Y at 2.54 to 2.60 Å.", "The barrier isn't corrected for the strain between the defect and its periodic copies, which is often worth 0.1 eV. The potential's correction, from a cell of 280 atoms (15.7 Å), wasn't applied, since the potential misses r²SCAN's energy for a form or saddle here by over 0.2 eV. With the larger cell's energies, the potential's own barrier would go from 0.30 to 0.21 eV. No elastic band was run there, and its forms and saddles were only relaxed again, so one of them may have turned into another.", "On the potential's interstitial and saddle, r²SCAN found forces of 0.12 eV/Å (rms). Relaxing them in r²SCAN moved atoms by up to 0.09 Å. That took 1 step for the interstitial and 1 step for the saddle.", "Of 33 candidate hops, the potential has a finished band for 18. The search dropped 10 of the 33 beforehand, for lying over about 5 eV halfway or for sliding to another resting place. With no correction for the cell's size, it has the limiting hop's top at 0.30 eV. The lowest hops that this calculation left to the potential are one from form A to form B, in which 2 atoms move, but not in step, by 3.31 and 2.85 Å, with its top at 3.18 eV; one from form B to form B, in which 2 atoms move, but not in step, by 2.85 and 2.85 Å, at 3.18 eV; one from form A to form A, in which 2 atoms move, but not in step, by 3.32 and 3.31 Å, at 3.18 eV. Those with no finished band include one from form A to form A, in which 2 atoms move, by 4.83 and 3.29 Å, whose roughly relaxed middle lies at 1.37 eV.", "Joining hops into one network in all three directions takes 3.59 eV with a size correction, by a calculation that rests partly on structures which only the potential PET-MAD relaxed."]}, "run_times": {"this_property": ["The learned potential PET-MAD, relaxations and nudged elastic bands for an interstitial's hops, then single points of the smaller cell in PET-OMat (57 atoms, at least 18 paths, minima and saddles relaxed again with 281 atoms): 1.8 h on 16 vCPUs (AMD EPYC).", "The learned potential PET-OMat, relaxations and nudged elastic bands for an interstitial's hops, then single points of the smaller cell in PET-MAD (57 atoms, at least 18 paths, minima and saddles relaxed again with 281 atoms): 76 min on 16 vCPUs (AMD EPYC).", "The learned potential PET-OMat, finite-difference Hessian to precondition DFT's steps, 3 runs (57 atoms): 31 s each on 4 vCPUs (AMD EPYC), summing to 93 s.", "r²SCAN single point, 6 runs (57 atoms, 63 k-points): 34 s to 1.9 min each on 16 vCPUs, summing to 7.5 min.", "Together these used 51 vCPU-hours."]}}